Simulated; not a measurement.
{"pair": "Sr–Nb", "atomic_numbers": [38, 41], "series": ["Short-range repulsion between Sr and another atom", "Short-range repulsion between Nb and another atom"], "about": "The energy of two neutral atoms as they're pushed together, over that of the separate atoms in the same method. It sets how an ion scatters and slows in plasma etching, sputtering and implantation. Each value is that of the lowest electronic state found with the nuclei at rest. A real collision can be too fast to stay in that state, and can eject electrons, and in a solid the neighbours change the last few eV.", "method": "All-electron calculations in PySCF, spin-unrestricted, with scalar relativity (spin-free X2C), Gaussian nuclei, density fitting and no spin–orbit coupling. The basis is Dyall's uncontracted all-electron triple-zeta one, to which we added even-tempered diffuse functions, and d and f functions in its gaps. It has no counterpoise correction. Of the functionals, r²SCAN is the main one, and only ωB97M-V has a term for dispersion.", "search": "At each distance r²SCAN searched the spins and the numbers of filled σ, π, δ and φ orbitals, in the like double-zeta basis, with real orbitals and the symmetry C2v. It moved one electron at a time, tried the neighbouring distances' configurations and orbitals, and tried opposite spins on the two atoms. The other methods ranked up to twelve of its configurations within 2 eV of its lowest, in that basis. Its own lowest few and each of theirs were then run in the triple-zeta basis, where each method gives its lowest. They all start from r²SCAN's orbitals, so they can miss a state that it puts higher or lacks, as where Hartree–Fock would part the two spins further, or slide into another of the same symmetry. No solution's stability was tested, so one may be a saddle point, and too high. For each free atom, up to eight within 2 eV were run in every method. A d-block atom was also run from every high-spin filling of its s and d orbitals, and of their hybrids. Under about 100 eV, Hartree–Fock then made a like search of its own for the pair, and gives the lower of its two results. MP2 and CCSD(T) weren't run on that search's states.", "correlated_methods": "CCSD(T) is unrestricted MP2 in the triple-zeta basis, plus the difference between CCSD(T) and MP2 in the double-zeta one, without its highest empty orbitals. For the pair it's the lowest over the configurations that are lowest in r²SCAN, ωB97M-V or MP2. A run with an amplitude over 0.6 has broken down, and isn't counted, for the pair or for an atom. CCSD(T) also needs the same Hartree–Fock determinant in both bases. So under 100 eV it isn't given where a jump in the difference between their MP2 correlation energies suggests otherwise, as at about 0.2% of points. MP2 and CCSD(T) correlate the outer 23 of the 79 electrons, and are given only at distances where a gap still lies between those and the rest. In MP2 tests of four heavy pairs that freeze shallow shells, that raised the repulsion by up to 4% at 20 to 110 eV, and by up to 16% at a few eV.", "formulas": "ZBL, Kr–C and Molière aren't calculations of this pair. They're the general screened Coulomb formulas that simulators of sputtering and implantation use, with the last two on Firsov's screening length, as in SDTrimSP's manual (Mutzke et al., report IPP 2019-02).", "numerical_checks": "A sample of 89 pairs was searched again, about twice as widely. Atoms with open d shells are the hardest to search, and there is one such atom in 39 of those pairs, and two in 14. Of the sample's 1845 distances, the second search was over 0.05 eV lower at 5 (at worst by 0.08 eV, for Mg–La at 2.2 Å, or 4% of its energy of 2.11 eV), and the first at 4 (at worst by 0.12 eV, for Br–Zr at 2 Å, or 7.1% of its energy of -1.67 eV). At 24 test geometries of 12 pairs, a much finer grid, exact integrals on the same density, and dropping fewer nearly dependent functions each moved r²SCAN's repulsion by at most 0.004 eV, and at most 0.7%.", "lab_check": "This sort of pair hasn't been checked against measurements, which we have only for pairs of noble gases. Pairs of noble gases missed our check against 26 curves of 14 pairs, which were fitted to the scattering of fast beams between 1954 and 1974, and mostly come from one review (Leonas, Sov. Phys. Usp. 15, 266 (1973)). At the middles of those curves, from 0.4 to 78 eV, r²SCAN's closest approach is off by a mean 5.4% (the mark was 5%, the signed mean is +3.7% and the worst 13%), CCSD(T)'s by 5.4% and the ZBL formula's by 9.7%. In its changes between pairs, of a mean 0.61 Å, r²SCAN is off by 21% (the mark was a third), with the right sign in 219 of the 222 over 0.1 Å.", "doubts": ["Some of these results are doubtful; see the notes after them."], "free_atoms_in_r²SCAN": {"Sr": {"spin": 0, "highest_filled_level_eV": -3.58}, "Nb": {"spin": 5, "highest_filled_level_eV": -3.62}}, "energies_eV": [{"distance_Å": 0.3, "r²SCAN": 9646.0, "LDA": 9621.4, "PBE0": 9640.3, "ωB97M-V": 9646.1, "Hartree–Fock": 9661.7, "MP2": 9655.3, "CCSD(T)": 9656.8, "ZBL": 9750.8, "Kr–C": 9397.9, "Molière": 9912.1}, {"distance_Å": 0.35, "r²SCAN": 6452.6, "LDA": 6433.0, "PBE0": 6448.3, "ωB97M-V": 6453.1, "Hartree–Fock": 6465.0, "ZBL": 6547.0, "Kr–C": 6313.3, "Molière": 6957.3}, {"distance_Å": 0.4, "r²SCAN": 4548.3, "LDA": 4532.0, "PBE0": 4544.9, "ωB97M-V": 4548.9, "Hartree–Fock": 4559.1, "ZBL": 4548.9, "Kr–C": 4377.9, "Molière": 5037.6}, {"distance_Å": 0.45, "r²SCAN": 3291.6, "LDA": 3278.4, "PBE0": 3289.9, "ωB97M-V": 3292.6, "Hartree–Fock": 3304.9, "MP2": 3297.3, "CCSD(T)": 3298.9, "ZBL": 3248.4, "Kr–C": 3114.5, "Molière": 3729.5}, {"distance_Å": 0.5, "r²SCAN": 2349.5, "LDA": 2339.2, "PBE0": 2347.9, "ωB97M-V": 2349.9, "Hartree–Fock": 2357.6, "MP2": 2351.7, "CCSD(T)": 2352.9, "ZBL": 2372.1, "Kr–C": 2263.3, "Molière": 2806.6}, {"distance_Å": 0.6, "r²SCAN": 1285.8, "LDA": 1278.2, "PBE0": 1285.1, "ωB97M-V": 1286.4, "Hartree–Fock": 1292.9, "MP2": 1286.9, "CCSD(T)": 1288.2, "ZBL": 1332.7, "Kr–C": 1257.8, "Molière": 1645.3}, {"distance_Å": 0.7, "r²SCAN": 770.3, "LDA": 764.3, "PBE0": 770.0, "ωB97M-V": 771.0, "Hartree–Fock": 777.4, "MP2": 771.6, "CCSD(T)": 772.9, "ZBL": 789.1, "Kr–C": 736.8, "Molière": 995.6}, {"distance_Å": 0.8, "r²SCAN": 485.8, "LDA": 480.6, "PBE0": 485.5, "ωB97M-V": 486.3, "Hartree–Fock": 492.8, "MP2": 487.2, "CCSD(T)": 488.4, "ZBL": 485.7, "Kr–C": 448.8, "Molière": 615.9}, {"distance_Å": 0.9, "r²SCAN": 312.0, "LDA": 307.3, "PBE0": 311.7, "ωB97M-V": 312.4, "Hartree–Fock": 319.0, "MP2": 312.9, "CCSD(T)": 314.4, "ZBL": 308.3, "Kr–C": 281.3, "Molière": 387.2}, {"distance_Å": 1.0, "r²SCAN": 201.5, "LDA": 197.4, "PBE0": 201.5, "ωB97M-V": 202.6, "Hartree–Fock": 209.5, "MP2": 201.8, "CCSD(T)": 203.8, "ZBL": 200.6, "Kr–C": 180.2, "Molière": 246.5}, {"distance_Å": 1.1, "r²SCAN": 131.7, "LDA": 128.0, "PBE0": 131.6, "ωB97M-V": 132.5, "Hartree–Fock": 139.0, "MP2": 131.7, "CCSD(T)": 133.4, "ZBL": 133.4, "Kr–C": 117.3, "Molière": 158.5}, {"distance_Å": 1.2, "r²SCAN": 86.07, "LDA": 83.3, "PBE0": 86.12, "ωB97M-V": 86.99, "Hartree–Fock": 92.49, "MP2": 86.27, "CCSD(T)": 87.69, "ZBL": 90.46, "Kr–C": 77.37, "Molière": 102.8}, {"distance_Å": 1.3, "r²SCAN": 56.67, "LDA": 54.27, "PBE0": 56.76, "ωB97M-V": 57.54, "Hartree–Fock": 62.67, "MP2": 56.69, "CCSD(T)": 58.05, "ZBL": 62.42, "Kr–C": 51.53, "Molière": 67.12}, {"distance_Å": 1.4, "r²SCAN": 37.53, "LDA": 35.19, "PBE0": 37.49, "ωB97M-V": 38.03, "Hartree–Fock": 43.01, "MP2": 37.28, "CCSD(T)": 38.58, "ZBL": 43.77, "Kr–C": 34.58, "Molière": 44.09}, {"distance_Å": 1.5, "r²SCAN": 24.66, "LDA": 22.42, "PBE0": 24.54, "ωB97M-V": 25.03, "Hartree–Fock": 29.61, "MP2": 24.2, "CCSD(T)": 25.43, "ZBL": 31.14, "Kr–C": 23.36, "Molière": 29.11}, {"distance_Å": 1.6, "r²SCAN": 16.03, "LDA": 13.97, "PBE0": 15.94, "ωB97M-V": 16.37, "Hartree–Fock": 20.47, "MP2": 15.55, "CCSD(T)": 16.64, "ZBL": 22.46, "Kr–C": 15.87, "Molière": 19.31}, {"distance_Å": 1.8, "r²SCAN": 6.582, "LDA": 4.807, "PBE0": 6.574, "ωB97M-V": 6.819, "Hartree–Fock": 10.1, "MP2": 6.2, "CCSD(T)": 6.928, "ZBL": 12.1, "Kr–C": 7.411, "Molière": 8.588}, {"distance_Å": 2.0, "r²SCAN": 2.395, "LDA": 1.12, "PBE0": 2.654, "ωB97M-V": 2.84, "Hartree–Fock": 5.164, "MP2": 2.501, "CCSD(T)": 2.796, "ZBL": 6.778, "Kr–C": 3.509, "Molière": 3.868}, {"distance_Å": 2.2, "r²SCAN": 0.46, "LDA": -0.387, "PBE0": 0.768, "ωB97M-V": 1.159, "Hartree–Fock": 2.683, "MP2": 1.214, "CCSD(T)": 1.061, "ZBL": 3.917, "Kr–C": 1.679, "Molière": 1.76}, {"distance_Å": 2.4, "r²SCAN": -0.52, "LDA": -1.164, "PBE0": -0.194, "ωB97M-V": 0.193, "Hartree–Fock": 1.346, "MP2": 0.226, "CCSD(T)": 0.09, "ZBL": 2.319, "Kr–C": 0.81, "Molière": 0.807}, {"distance_Å": 2.6, "r²SCAN": -1.004, "LDA": -1.522, "PBE0": -0.679, "ωB97M-V": -0.276, "Hartree–Fock": 0.593, "MP2": -0.252, "CCSD(T)": -0.395, "ZBL": 1.398, "Kr–C": 0.394, "Molière": 0.373}], "closest_approach": {"about": "The turning point of a head-on collision with that energy in the centre-of-mass frame, by interpolating each method's energies.", "values": [{"energy_eV": 1, "distance_Å": {"r²SCAN": 2.129, "LDA": 2.011, "PBE0": 2.167, "ωB97M-V": 2.226, "Hartree–Fock": 2.477, "MP2": 2.237, "CCSD(T)": 2.21, "ZBL": 2.736, "Kr–C": 2.342, "Molière": 2.345}, "formulas'_errors_in_%_of_r²SCAN's_distance": {"ZBL": 28.5, "Kr–C": 10.0, "Molière": 10.2}, "of_the_methods_but_Hartree–Fock": {"spread_in_%_of_r²SCAN's_distance": 10.6, "against_ZBL": "all stop the atoms closer together"}}, {"energy_eV": 3, "distance_Å": {"r²SCAN": 1.959, "LDA": 1.876, "PBE0": 1.975, "ωB97M-V": 1.987, "Hartree–Fock": 2.166, "MP2": 1.957, "CCSD(T)": 1.985, "ZBL": 2.301, "Kr–C": 2.042, "Molière": 2.064}, "formulas'_errors_in_%_of_r²SCAN's_distance": {"ZBL": 17.4, "Kr–C": 4.2, "Molière": 5.4}, "of_the_methods_but_Hartree–Fock": {"spread_in_%_of_r²SCAN's_distance": 5.7, "against_ZBL": "all stop the atoms closer together"}}, {"energy_eV": 10, "distance_Å": {"r²SCAN": 1.707, "LDA": 1.666, "PBE0": 1.705, "ωB97M-V": 1.712, "Hartree–Fock": 1.803, "MP2": 1.696, "CCSD(T)": 1.717, "ZBL": 1.864, "Kr–C": 1.721, "Molière": 1.762}, "formulas'_errors_in_%_of_r²SCAN's_distance": {"ZBL": 9.2, "Kr–C": 0.8, "Molière": 3.2}, "of_the_methods_but_Hartree–Fock": {"spread_in_%_of_r²SCAN's_distance": 3.0, "against_ZBL": "all stop the atoms closer together"}}, {"energy_eV": 30, "distance_Å": {"r²SCAN": 1.454, "LDA": 1.436, "PBE0": 1.453, "ωB97M-V": 1.457, "Hartree–Fock": 1.496, "MP2": 1.451, "CCSD(T)": 1.461, "ZBL": 1.511, "Kr–C": 1.436, "Molière": 1.493}, "formulas'_errors_in_%_of_r²SCAN's_distance": {"ZBL": 4.0, "Kr–C": -1.2, "Molière": 2.7}, "of_the_methods_but_Hartree–Fock": {"spread_in_%_of_r²SCAN's_distance": 1.7, "against_ZBL": "all stop the atoms closer together"}}, {"energy_eV": 100, "distance_Å": {"r²SCAN": 1.165, "LDA": 1.157, "PBE0": 1.165, "ωB97M-V": 1.167, "Hartree–Fock": 1.181, "MP2": 1.165, "CCSD(T)": 1.169, "ZBL": 1.174, "Kr–C": 1.138, "Molière": 1.206}, "formulas'_errors_in_%_of_r²SCAN's_distance": {"ZBL": 0.8, "Kr–C": -2.3, "Molière": 3.6}, "of_the_methods_but_Hartree–Fock": {"spread_in_%_of_r²SCAN's_distance": 1.0, "against_ZBL": "all stop the atoms closer together"}}, {"energy_eV": 300, "distance_Å": {"r²SCAN": 0.909, "LDA": 0.905, "PBE0": 0.909, "ωB97M-V": 0.909, "Hartree–Fock": 0.914, "MP2": 0.91, "CCSD(T)": 0.911, "ZBL": 0.906, "Kr–C": 0.886, "Molière": 0.956}, "formulas'_errors_in_%_of_r²SCAN's_distance": {"ZBL": -0.3, "Kr–C": -2.5, "Molière": 5.2}, "of_the_methods_but_Hartree–Fock": {"spread_in_%_of_r²SCAN's_distance": 0.6, "against_ZBL": "they disagree on the sign"}}, {"energy_eV": 1000, "distance_Å": {"r²SCAN": 0.647, "LDA": 0.646, "PBE0": 0.647, "ωB97M-V": 0.648, "Hartree–Fock": 0.649, "MP2": 0.648, "CCSD(T)": 0.648, "ZBL": 0.654, "Kr–C": 0.642, "Molière": 0.699}, "formulas'_errors_in_%_of_r²SCAN's_distance": {"ZBL": 1.0, "Kr–C": -0.9, "Molière": 8.0}, "of_the_methods_but_Hartree–Fock": {"spread_in_%_of_r²SCAN's_distance": 0.3, "against_ZBL": "all stop the atoms closer together"}}, {"energy_eV": 3000, "distance_Å": {"r²SCAN": 0.4638, "LDA": 0.4632, "PBE0": 0.4637, "ωB97M-V": 0.4639, "Hartree–Fock": 0.4644, "MP2": 0.4641, "CCSD(T)": 0.4641, "ZBL": 0.4623, "Kr–C": 0.4557, "Molière": 0.4881}, "formulas'_errors_in_%_of_r²SCAN's_distance": {"ZBL": -0.3, "Kr–C": -1.7, "Molière": 5.2}, "of_the_methods_but_Hartree–Fock": {"spread_in_%_of_r²SCAN's_distance": 0.2, "against_ZBL": "all stop the atoms farther apart"}}]}, "momentum_transfer_cross_section": {"about": "The classical scattering integral of 1 − cos θ over the impact area, at that energy in the centre-of-mass frame, by our own quadrature. A calculated curve counts only where it's positive, so the pair's attraction is left out. The nuclear stopping is the energy that the moving atom loses to one at rest, integrated over the impact area, and so is that area times half its loss in a head-on collision. It's for the elements' mean masses, and leaves out electronic stopping.", "values": [{"energy_eV": 100, "area_Å²": {"r²SCAN": 4.91, "LDA": 4.85, "PBE0": 4.9, "ωB97M-V": 4.92, "MP2": 4.9, "CCSD(T)": 4.94, "ZBL": 5.04, "Kr–C": 4.69, "Molière": 5.2}, "formulas'_errors_in_%_of_r²SCAN's_area": {"ZBL": 2.6, "Kr–C": -4.4, "Molière": 6.0}, "nuclear_stopping": {"Sr on Nb": {"energy_in_the_laboratory_eV": 194, "eV_Å²": {"r²SCAN": 476.0, "ZBL": 489.0}}, "Nb on Sr": {"energy_in_the_laboratory_eV": 206, "eV_Å²": {"r²SCAN": 505.0, "ZBL": 518.0}}}}, {"energy_eV": 300, "area_Å²": {"r²SCAN": 3.09, "LDA": 3.07, "PBE0": 3.09, "ωB97M-V": 3.1, "MP2": 3.1, "CCSD(T)": 3.11, "ZBL": 3.07, "Kr–C": 2.93, "Molière": 3.37}, "formulas'_errors_in_%_of_r²SCAN's_area": {"ZBL": -0.7, "Kr–C": -5.3, "Molière": 8.9}, "nuclear_stopping": {"Sr on Nb": {"energy_in_the_laboratory_eV": 583, "eV_Å²": {"r²SCAN": 901.0, "ZBL": 895.0}}, "Nb on Sr": {"energy_in_the_laboratory_eV": 618, "eV_Å²": {"r²SCAN": 956.0, "ZBL": 949.0}}}}, {"energy_eV": 1000, "area_Å²": {"r²SCAN": 1.66, "LDA": 1.65, "PBE0": 1.65, "ωB97M-V": 1.66, "MP2": 1.66, "CCSD(T)": 1.66, "ZBL": 1.66, "Kr–C": 1.6, "Molière": 1.89}, "formulas'_errors_in_%_of_r²SCAN's_area": {"ZBL": 0.3, "Kr–C": -3.5, "Molière": 14.3}, "nuclear_stopping": {"Sr on Nb": {"energy_in_the_laboratory_eV": 1943, "eV_Å²": {"r²SCAN": 1610.0, "ZBL": 1610.0}}, "Nb on Sr": {"energy_in_the_laboratory_eV": 2060, "eV_Å²": {"r²SCAN": 1700.0, "ZBL": 1710.0}}}}, {"energy_eV": 3000, "area_Å²": {"r²SCAN": 0.857, "LDA": 0.855, "PBE0": 0.857, "ωB97M-V": 0.857, "MP2": 0.858, "CCSD(T)": 0.858, "ZBL": 0.866, "Kr–C": 0.839, "Molière": 0.985}, "formulas'_errors_in_%_of_r²SCAN's_area": {"ZBL": 1.1, "Kr–C": -2.1, "Molière": 14.9}, "nuclear_stopping": {"Sr on Nb": {"energy_in_the_laboratory_eV": 5829, "eV_Å²": {"r²SCAN": 2500.0, "ZBL": 2520.0}}, "Nb on Sr": {"energy_in_the_laboratory_eV": 6181, "eV_Å²": {"r²SCAN": 2650.0, "ZBL": 2670.0}}}}]}, "electronic_states": {"about": "In r²SCAN. The screening is the energy as a share of the bare nuclei's repulsion. The spin is the excess of electrons with one spin over those with the other, or 2S. Where S² is well over S(S + 1), the determinant mixes several spin states, and its spin needn't be the true ground state's. Other methods' spins are given where their lowest configuration's differs. A dipole is positive if the second atom's end is. The next configuration's energy is over the lowest's, and is given only where one that was run lies within 1 eV. It has to differ in its numbers of σ, π, δ or φ electrons, or of doubly filled orbitals.", "values": [{"distance_Å": 0.3, "screening": 0.129, "electrons": "30 σ, 36 π, 12 δ, 1 φ", "spin": 1, "S²": 0.75, "highest_filled_level_eV": -4.32, "dipole_D": -1.12, "starts_tried": 10}, {"distance_Å": 0.35, "screening": 0.101, "electrons": "30 σ, 36 π, 12 δ, 1 φ", "spin": 1, "S²": 0.75, "highest_filled_level_eV": -1.01, "dipole_D": -1.47, "starts_tried": 11}, {"distance_Å": 0.4, "screening": 0.0811, "electrons": "31 σ, 36 π, 12 δ", "spin": 1, "S²": 0.75, "highest_filled_level_eV": -2.68, "dipole_D": 2.39, "starts_tried": 8}, {"distance_Å": 0.45, "screening": 0.066, "electrons": "31 σ, 36 π, 12 δ", "spin": 1, "S²": 0.76, "highest_filled_level_eV": -5.07, "dipole_D": 0.0, "starts_tried": 7}, {"distance_Å": 0.5, "screening": 0.0524, "electrons": "31 σ, 36 π, 12 δ", "spin": 1, "S²": 0.76, "highest_filled_level_eV": -5.48, "dipole_D": -0.32, "next_configuration_eV": 0.65, "starts_tried": 6}, {"distance_Å": 0.6, "screening": 0.0344, "electrons": "32 σ, 35 π, 12 δ", "spin": 1, "S²": 0.76, "highest_filled_level_eV": -4.9, "dipole_D": -0.88, "next_configuration_eV": 0.82, "starts_tried": 10}, {"distance_Å": 0.7, "screening": 0.024, "electrons": "32 σ, 35 π, 12 δ", "spin": 1, "S²": 0.76, "highest_filled_level_eV": -4.96, "dipole_D": -1.05, "next_configuration_eV": 0.44, "starts_tried": 12}, {"distance_Å": 0.8, "screening": 0.0173, "electrons": "31 σ, 36 π, 12 δ", "spin": 1, "S²": 0.77, "highest_filled_level_eV": -4.9, "dipole_D": -0.26, "next_configuration_eV": 0.28, "starts_tried": 12}, {"distance_Å": 0.9, "screening": 0.0125, "electrons": "32 σ, 35 π, 12 δ", "spin": 1, "S²": 0.75, "highest_filled_level_eV": -4.94, "dipole_D": -0.27, "next_configuration_eV": 0.02, "starts_tried": 13}, {"distance_Å": 1.0, "screening": 0.00898, "electrons": "33 σ, 34 π, 12 δ", "spin": 3, "S²": 3.76, "highest_filled_level_eV": -4.8, "dipole_D": -0.51, "spin_in_other_methods": {"ωB97M-V": 1}, "next_configuration_eV": 0.47, "starts_tried": 22}, {"distance_Å": 1.1, "screening": 0.00646, "electrons": "34 σ, 33 π, 12 δ", "spin": 1, "S²": 0.76, "highest_filled_level_eV": -4.55, "dipole_D": -0.36, "spin_in_other_methods": {"Hartree–Fock": 3}, "next_configuration_eV": 0.16, "starts_tried": 19}, {"distance_Å": 1.2, "screening": 0.0046, "electrons": "34 σ, 34 π, 11 δ", "spin": 3, "S²": 3.76, "highest_filled_level_eV": -4.54, "dipole_D": 0.03, "next_configuration_eV": 0.67, "starts_tried": 21}, {"distance_Å": 1.3, "screening": 0.00328, "electrons": "34 σ, 34 π, 11 δ", "spin": 3, "S²": 3.76, "highest_filled_level_eV": -3.55, "dipole_D": -0.06, "next_configuration_eV": 0.57, "starts_tried": 21}, {"distance_Å": 1.4, "screening": 0.00234, "electrons": "34 σ, 34 π, 11 δ", "spin": 3, "S²": 3.76, "highest_filled_level_eV": -2.9, "dipole_D": -0.35, "next_configuration_eV": 0.11, "starts_tried": 20}, {"distance_Å": 1.5, "screening": 0.00165, "electrons": "34 σ, 35 π, 10 δ", "spin": 3, "S²": 3.77, "highest_filled_level_eV": -2.88, "dipole_D": -0.62, "spin_in_other_methods": {"Hartree–Fock": 5}, "next_configuration_eV": 0.21, "starts_tried": 18}, {"distance_Å": 1.6, "screening": 0.00114, "electrons": "34 σ, 35 π, 10 δ", "spin": 3, "S²": 3.77, "highest_filled_level_eV": -2.72, "dipole_D": -1.08, "spin_in_other_methods": {"Hartree–Fock": 5}, "next_configuration_eV": 0.44, "starts_tried": 20}, {"distance_Å": 1.8, "screening": 0.000528, "electrons": "34 σ, 35 π, 10 δ", "spin": 3, "S²": 3.8, "highest_filled_level_eV": -2.59, "dipole_D": -2.01, "spin_in_other_methods": {"LDA": 1, "ωB97M-V": 1, "Hartree–Fock": 5, "MP2": 1, "CCSD(T)": 1}, "next_configuration_eV": 0.12, "starts_tried": 23}, {"distance_Å": 2.0, "screening": 0.000214, "electrons": "35 σ, 34 π, 10 δ", "spin": 5, "S²": 8.84, "highest_filled_level_eV": -3.37, "dipole_D": -3.59, "spin_in_other_methods": {"LDA": 1, "ωB97M-V": 1, "MP2": 1, "CCSD(T)": 1}, "next_configuration_eV": 0.3, "starts_tried": 24}, {"distance_Å": 2.2, "screening": 4.52e-05, "electrons": "35 σ, 34 π, 10 δ", "spin": 5, "S²": 9.05, "highest_filled_level_eV": -3.34, "dipole_D": -2.68, "next_configuration_eV": 0.5, "starts_tried": 17}, {"distance_Å": 2.4, "screening": -5.56e-05, "electrons": "35 σ, 34 π, 10 δ", "spin": 5, "S²": 9.24, "highest_filled_level_eV": -3.32, "dipole_D": -1.2, "next_configuration_eV": 0.34, "starts_tried": 22}, {"distance_Å": 2.6, "screening": -0.000116, "electrons": "35 σ, 34 π, 10 δ", "spin": 5, "S²": 9.32, "highest_filled_level_eV": -3.33, "dipole_D": -0.61, "next_configuration_eV": 0.3, "starts_tried": 21}]}, "convergence_with_the_basis": [{"distance_Å": 0.45, "r²SCAN_eV": {"double_zeta": 3309.1, "triple_zeta": 3291.6, "quadruple_zeta": 3289.0}, "triple_over_quadruple_in_%": 0.1}, {"distance_Å": 0.9, "r²SCAN_eV": {"double_zeta": 313.0, "triple_zeta": 312.0, "quadruple_zeta": 310.6}, "triple_over_quadruple_in_%": 0.4}, {"distance_Å": 1.5, "r²SCAN_eV": {"double_zeta": 24.99, "triple_zeta": 24.66, "quadruple_zeta": 24.5}, "triple_over_quadruple_in_%": 0.7}, {"distance_Å": 2.0, "r²SCAN_eV": {"double_zeta": 2.468, "triple_zeta": 2.395, "quadruple_zeta": 2.366}, "triple_over_quadruple_in_%": 1.2}], "against_VASP": {"about": "How close VASP's PAW files can come. These are other runs than those above: r²SCAN without spin and with Fermi smearing of 0.3 eV, for the pair and its atoms, so that both codes treat spin and occupations alike. The values are free energies. VASP had its PBE-made files, a cubic box of 11 Å and the stated cutoff. Its error is against PySCF with all electrons, and includes those of its frozen cores, its overlapping spheres, its cutoff and its box, and that of PySCF's basis. The box's reached 3.5% in tests with Cs, at 3 eV. VASP's error is given as a percentage only where the all-electron repulsion is over 3 eV. A null is a run that didn't converge or finish, as VASP's may not where its spheres overlap far.", "values": [{"distance_Å": 1.0, "all_electrons_eV": 199.6, "VASP_eV": {"Sr_sv and Nb_pv at 400 eV": 195.4, "Sr_sv and Nb_sv at 400 eV": 125.7, "Sr_sv_GW and Nb_sv_GW at 900 eV": 200.8}, "error_in_%": {"Sr_sv and Nb_pv at 400 eV": -2.1, "Sr_sv and Nb_sv at 400 eV": -37.0, "Sr_sv_GW and Nb_sv_GW at 900 eV": 0.6}}, {"distance_Å": 1.1, "all_electrons_eV": 129.4, "VASP_eV": {"Sr_sv and Nb_pv at 400 eV": 137.9, "Sr_sv and Nb_sv at 400 eV": 116.3, "Sr_sv_GW and Nb_sv_GW at 900 eV": 134.8}, "error_in_%": {"Sr_sv and Nb_pv at 400 eV": 6.6, "Sr_sv and Nb_sv at 400 eV": -10.1, "Sr_sv_GW and Nb_sv_GW at 900 eV": 4.2}}, {"distance_Å": 1.2, "all_electrons_eV": 84.23, "VASP_eV": {"Sr_sv and Nb_pv at 400 eV": 97.36, "Sr_sv and Nb_sv at 400 eV": 96.94, "Sr_sv_GW and Nb_sv_GW at 900 eV": 89.68}, "error_in_%": {"Sr_sv and Nb_pv at 400 eV": 15.6, "Sr_sv and Nb_sv at 400 eV": 15.1, "Sr_sv_GW and Nb_sv_GW at 900 eV": 6.5}}, {"distance_Å": 1.3, "all_electrons_eV": 55.0, "VASP_eV": {"Sr_sv and Nb_pv at 400 eV": 67.55, "Sr_sv and Nb_sv at 400 eV": 66.23, "Sr_sv_GW and Nb_sv_GW at 900 eV": 58.84}, "error_in_%": {"Sr_sv and Nb_pv at 400 eV": 22.8, "Sr_sv and Nb_sv at 400 eV": 20.4, "Sr_sv_GW and Nb_sv_GW at 900 eV": 7.0}}, {"distance_Å": 1.4, "all_electrons_eV": 35.7, "VASP_eV": {"Sr_sv and Nb_pv at 400 eV": 45.37, "Sr_sv and Nb_sv at 400 eV": 42.82, "Sr_sv_GW and Nb_sv_GW at 900 eV": 37.76}, "error_in_%": {"Sr_sv and Nb_pv at 400 eV": 27.1, "Sr_sv and Nb_sv at 400 eV": 19.9, "Sr_sv_GW and Nb_sv_GW at 900 eV": 5.8}}, {"distance_Å": 1.5, "all_electrons_eV": 22.8, "VASP_eV": {"Sr_sv and Nb_pv at 400 eV": 29.22, "Sr_sv and Nb_sv at 400 eV": 26.68, "Sr_sv_GW and Nb_sv_GW at 900 eV": 23.61}, "error_in_%": {"Sr_sv and Nb_pv at 400 eV": 28.2, "Sr_sv and Nb_sv at 400 eV": 17.1, "Sr_sv_GW and Nb_sv_GW at 900 eV": 3.6}}, {"distance_Å": 1.6, "all_electrons_eV": 14.13, "VASP_eV": {"Sr_sv and Nb_pv at 400 eV": 17.98, "Sr_sv and Nb_sv at 400 eV": 16.09, "Sr_sv_GW and Nb_sv_GW at 900 eV": 14.34}, "error_in_%": {"Sr_sv and Nb_pv at 400 eV": 27.3, "Sr_sv and Nb_sv at 400 eV": 13.9, "Sr_sv_GW and Nb_sv_GW at 900 eV": 1.5}}, {"distance_Å": 1.8, "all_electrons_eV": 4.527, "VASP_eV": {"Sr_sv and Nb_pv at 400 eV": 5.75, "Sr_sv and Nb_sv at 400 eV": 5.084, "Sr_sv_GW and Nb_sv_GW at 900 eV": 4.537}, "error_in_%": {"Sr_sv and Nb_pv at 400 eV": 27.0, "Sr_sv and Nb_sv at 400 eV": 12.3, "Sr_sv_GW and Nb_sv_GW at 900 eV": 0.2}}, {"distance_Å": 2.0, "all_electrons_eV": 0.578, "VASP_eV": {"Sr_sv and Nb_pv at 400 eV": 1.045, "Sr_sv and Nb_sv at 400 eV": 0.789, "Sr_sv_GW and Nb_sv_GW at 900 eV": 0.598}}, {"distance_Å": 2.2, "all_electrons_eV": -0.845, "VASP_eV": {"Sr_sv and Nb_pv at 400 eV": -0.64, "Sr_sv and Nb_sv at 400 eV": -0.773, "Sr_sv_GW and Nb_sv_GW at 900 eV": -0.841}}]}, "notes_on_the_results": {"doubts": ["At 2.2, 2.4, 2.6 Å a coupled-cluster amplitude is over 0.25, so one determinant describes the pair poorly, and MP2 and CCSD(T) are less sure there."]}, "run_times": ["a free atom's levels in PySCF, in r²SCAN and then Hartree–Fock, to choose its frozen core, 2 runs (1 atoms): 3 to 13 s each on 16 vCPUs (AMD EPYC).", "all-electron runs of a free atom in PySCF: a search of its configurations in r²SCAN, and then LDA, PBE0, ωB97M-V, Hartree–Fock, MP2 and CCSD(T), 2 runs (1 atoms): 34 to 170 s each on 16 vCPUs (AMD EPYC).", "all-electron runs of the pair at each distance in PySCF: a search of its configurations in r²SCAN, and then LDA, PBE0, ωB97M-V, Hartree–Fock, MP2 and CCSD(T) (2 atoms): 4,673 s on 32 vCPUs (AMD EPYC).", "a search of the pair's configurations, in all-electron Hartree–Fock in PySCF (2 atoms): 4,310 s on 16 vCPUs (AMD EPYC).", "all-electron runs of a free atom in PySCF, from each high-spin filling of its s and d orbitals: r²SCAN, LDA, PBE0, ωB97M-V, Hartree–Fock, MP2 and CCSD(T) (1 atoms): 182 s on 16 vCPUs (AMD EPYC).", "all-electron r²SCAN single points without spin in PySCF, of the pair and its atoms (2 atoms): 173 s on 16 vCPUs (AMD EPYC)."]}